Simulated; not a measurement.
{"formula": "Pd4Ag3Zn", "space_group": "I4/mmm", "property": "relaxed structure and formation energy", "method": {"name": "r²SCAN", "program": "dft", "known_error": "On alloys and other crystals with few anions or none in our tests, it missed measured formation enthalpies by 0.05 eV per atom and volumes by 1.5% on average. Its competing phases and elements may have used any of our builds. Put on one zero, their energies agreed within 0.13 meV per atom in nine of ten, but about one magnetic run in fifty ended in another state."}, "notes": ["A learned potential took the relaxation's first steps, and DFT finished it. No distortion of lower symmetry was looked for, except any that an order of spins or orbitals brings, so the crystal may be unstable against one.", "The hull is built from a list of measured and predicted phases of these elements, in the same method. Most of those were relaxed by a learned potential and then loosely by DFT, which in a few left the potential's cell as it was.", "In our tests the cohesive energies of 22 transition metals missed by 0.4 eV per atom on average, and a compound carries its elements' errors in proportion.", "The states at the Fermi level are averaged over about 0.1 eV.", "A label such as Ag1 counts that element's sites, in the structure's order.", "The formation energy is relative to fcc Pd (ferromagnetic in r²SCAN, unlike the real metal; the moments lower that metal by about 10 meV per Pd atom), fcc Ag and hcp Zn.", "Our list of phases has no other structure of this formula, so none was compared."], "caution": "Some of these results are doubtful; see the notes after them.", "structure": {"cell": {"a": 4.401, "c": 12.884}, "sites": [["Pd", "8g", 0, 0.5, 0.1183], ["Ag", "2a", 0, 0, 0], ["Ag", "4e", 0, 0, 0.2498], ["Zn", "2b", 0, 0, 0.5]], "relaxed_in": "r²SCAN", "before_relaxation": {"source": "a calculated one from the Alexandria database", "space_group": "I4/mmm", "cell": {"a": 4.097, "c": 15.297}, "sites": [["Pd", "8g", 0, 0.5, 0.1197], ["Ag", "2a", 0, 0, 0], ["Ag", "4e", 0, 0, 0.2502], ["Zn", "2b", 0, 0, 0.5]]}}, "values": {"formation_energy_eV_per_atom": -0.195, "energy_above_hull_meV_per_atom": 35, "cohesive_energy_eV_per_atom": 3.5, "band_gap_eV": 0.0, "states_at_fermi_level_per_eV_per_atom": 0.23, "unenhanced_sommerfeld_coefficient_mJ_per_K2_per_mol_of_atoms": 0.54, "density_g_per_cm3": 10.84, "volume_Å3_per_atom": 15.6, "magnetic_order": "none", "dimensions_of_bonding": 3, "is_polar": false, "nearest_neighbours_Å": {"Pd–Ag": 2.68, "Pd–Zn": 2.68}, "neighbours": {"Pd": "6 Ag (2 at 2.68 and 4 at 2.78 Å), 2 Zn at 2.68 Å and 5 Pd (1 at 3.05 and 4 at 3.11 Å)", "Ag1": "8 Pd at 2.68 Å, 4 Zn at 3.11 Å and 2 Ag at 3.22 Å", "Ag2": "8 Pd at 2.78 Å, 5 Ag (4 at 3.11 and 1 at 3.22 Å) and 1 Zn at 3.22 Å", "Zn": "8 Pd at 2.68 Å and 6 Ag (4 at 3.11 and 2 at 3.22 Å)"}, "lowest_mixture_of_other_formulas": [{"formula": "PdAg", "space_group": "R-3m", "share_of_atoms": 0.5, "formation_energy_eV_per_atom": -0.076, "structure_is_from": "the Materials Project"}, {"formula": "Pd2AgZn", "space_group": "P4/mmm", "share_of_atoms": 0.5, "formation_energy_eV_per_atom": -0.383, "structure_is_from": "OQMD"}], "energy_above_that_mixture_meV_per_atom": 35}, "notes_on_the_results": {"notes": ["The crystal's relaxation moved far from the starting structure.", "No lower state came from starting with parallel spins."]}, "run_times": {"relaxation_and_ground_state": ["The learned potential PET-MAD, first guess at the structure, which DFT may not use (8 atoms): 17 s on 4 vCPUs (AMD EPYC).", "r²SCAN single point, 5 runs (8 atoms): from 7 s (243 k-points, light settings) to 21 s (800 k-points) on 4 vCPUs (AMD EPYC), summing to 63 s.", "r²SCAN relaxation (8 atoms, 400 k-points, 4 steps): 20 s on 4 vCPUs (AMD EPYC).", "r²SCAN relaxation (8 atoms, 800 k-points, 8 steps): 19 s on 16 vCPUs (AMD EPYC).", "r²SCAN single point with band energies (8 atoms, 400 k-points, bands at 172 k-points): 28 s on 4 vCPUs (AMD EPYC).", "Together these used 14 vCPU-minutes."]}}